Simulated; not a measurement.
{"molecule": "RhCp(thf)", "what": "The cross section and rate for the ionisation of (cyclopentadienyl)(tetrahydrofuran)rhodium by electrons, with its polarisability, in the gas", "formula": "C9H13ORh", "ligands": {"Cp": "cyclopentadienyl", "thf": "tetrahydrofuran"}, "about": "Each species is calculated as one molecule in vacuum, in its lowest form found. Molecules are chosen to fill series, and some have never been made.", "series": ["The ions of MCp(thf), in the gas", "The ions of RhCpL (L neutral), in the gas"], "method": {"structure": "The lowest form found of the neutral, a triplet, from starts that the learned potential OrbMol-v2 proposed. It was relaxed in ωB97X-D3(BJ), in PySCF.", "cross_section": "The binary-encounter-Bethe (BEB) model of Kim and Rudd (Phys. Rev. A 50, 3954), a formula with no fitted constant, on the binding and kinetic energies of Hartree–Fock orbitals from PySCF 2.15.1. Those are in def2-TZVP. The level with the largest share (78%) of the orbital that ωB97X-D3(BJ)'s ion lacks is moved to ωB97M-V's vertical ionisation energy, as is any that lies above that, and the others keep Hartree–Fock's energies, which are often too deep. The rates depend strongly on those levels, so they're rougher than the peak. It's the total over all the ions that a collision gives, but leaves out excitation followed by autoionisation. Orbitals of like energies are listed together. Atoms beyond Ne have that basis uncontracted, and SBKJC core potentials, after Huo and Kim (Chem. Phys. Lett. 319, 576). Ionisation from those cores is left out.", "on_G₀W₀'s_levels": "The same sum, on ωB97X-D3(BJ)'s orbitals in that basis, with their binding energies from PySCF's G₀W₀ (density-fitted, by analytic continuation), and with no level moved. Each estimates a band of the photoelectron spectrum, without spin–orbit coupling, though beyond about 20 eV a real band often breaks up into satellites. Levels that DFT puts deeper than 40 eV only keep DFT's energies, and are marked so. A level's make-up is Löwdin's, in the free atoms' orbitals. Each spin has levels of its own, which only roughly stand for the ion's multiplets.", "dipole_and_polarisability": "ωB97M-V without its VV10 term, in PySCF, with all electrons in x2c-TZVPPall and diffuse functions. The polarisability is the electronic part alone, from the dipole in small static fields."}, "checks_against_measurements": ["On 1 measured peak cross section of a transition metal's compound, BEB on Hartree–Fock's levels is off by 0.30 Å² (2.0%), but that is too few to judge. BEB on G₀W₀'s levels is off by 9.7%.", "The rates, and the cross sections away from the peak, aren't checked.", "On 23 measured first photoelectron bands of transition metals' compounds (mostly closed shells), G₀W₀ is off by a mean of 0.25 eV (2.6%) and at most 0.7 eV, which passes the limit of 5% that was set beforehand. Their deeper levels aren't checked.", "On 16 measured polarisabilities (of hydrides, halides, three metallocenes and OsO4), ωB97M-V is off by a mean of 0.31 Å³ (3.6%), which passes the limit of 6% that was set beforehand, as do its trends. It had no case like this one, so this counts as unchecked."], "vertical_ionisation_energy_eV": {"ωB97M-V": 5.96, "PBE0-D3(BJ)": 5.95, "r²SCAN-D4": 5.93, "B2GP-PLYP-D3(BJ)": 5.89}, "Hartree–Fock_orbitals_[binding_eV,kinetic_eV,electrons]": [[6.6, 39.4, 1, "moved to the ionisation energy"], [6.7, 39.1, 1], [8.3, 38.1, 2], [8.9, 64.4, 2], [9.6, 69.5, 1], [10.3, 72.1, 2], [10.4, 72.3, 1], [11.5, 62.5, 1], [12.1, 63.9, 1], [12.7, 50.8, 1], [13.0, 49.3, 1], [13.2, 31.7, 2], [13.6, 35.4, 7], [13.8, 31.0, 1], [14.0, 35.4, 2], [14.3, 34.1, 2], [14.6, 40.9, 3], [14.8, 40.1, 1], [15.6, 37.4, 2], [16.7, 34.6, 2], [17.5, 36.8, 2], [18.5, 26.5, 2], [19.2, 35.3, 5], [19.4, 33.4, 3], [22.4, 38.2, 2], [23.1, 40.3, 2], [25.3, 41.0, 4], [27.6, 39.8, 2], [29.2, 40.3, 2], [30.9, 38.3, 2], [38.5, 66.0, 2], [60.4, 64.9, 3], [64.1, 64.8, 2], [65.6, 64.8, 1], [98.2, 43.2, 1], [101.5, 42.9, 1], [305.7, 435.9, 18], [560.5, 794.4, 2]], "BEB_cross_section_Å²": {"8 eV": 0.596, "10 eV": 1.69, "12 eV": 3.07, "15 eV": 5.72, "20 eV": 11.3, "30 eV": 19.8, "50 eV": 27.1, "70 eV": 28.8, "100 eV": 28.2, "200 eV": 22.7, "500 eV": 13.5, "1000 eV": 8.24}, "its_peak": {"eV": 76, "Å²": 28.9}, "BEB_rate_coefficient_for_Maxwellian_electrons_m³_per_s": {"kT = 2 eV": {"value": 2.1e-15, "with_the_methods'_highest_and_lowest_ionisation_energies": [2.1e-15, 2.1e-15]}, "kT = 3 eV": {"value": 1e-14, "with_the_methods'_highest_and_lowest_ionisation_energies": [1e-14, 1e-14]}, "kT = 5 eV": {"value": 4.8e-14, "with_the_methods'_highest_and_lowest_ionisation_energies": [4.8e-14, 4.9e-14]}, "kT = 10 eV": {"value": 2.1e-13, "with_the_methods'_highest_and_lowest_ionisation_energies": [2.1e-13, 2.1e-13]}}, "on_G₀W₀'s_levels": {"G₀W₀_levels_[binding_eV,kinetic_eV,electrons,make-up]": [[6.0, 50.9, 1, "54% C 2p, 34% Rh 4d"], [6.1, 51.1, 1, "63% C 2p, 34% Rh 4d"], [6.8, 68.8, 2, "92% Rh 4d"], [7.2, 68.1, 1, "85% Rh 4d"], [7.7, 70.4, 2, "92% Rh 4d"], [7.8, 70.4, 1, "87% Rh 4d"], [8.5, 38.1, 2, "75% C 2p, 22% Rh 4d"], [9.5, 53.3, 1, "44% C 2p, 40% Rh 4d"], [9.7, 54.9, 1, "52% Rh 4d, 42% C 2p"], [11.2, 55.2, 2, "53% O 2p, 22% C 2p"], [12.4, 31.3, 3, "63% C 2p, 34% H 1s"], [12.5, 38.1, 6, "73% C 2p"], [13.0, 36.9, 4, "72% C 2p"], [13.2, 35.2, 4, "67% C 2p, 21% H 1s"], [13.2, 38.3, 1, "60% C 2p"], [14.6, 37.2, 2, "51% C 2p, 29% H 1s"], [15.2, 34.9, 2, "52% C 2p, 22% H 1s"], [16.2, 38.2, 2, "48% C 2p, 24% H 1s"], [16.9, 27.5, 2, "55% C 2p, 28% H 1s"], [17.2, 35.3, 6, "49% C 2p, 22% H 1s"], [17.7, 30.9, 2, "52% C 2p, 21% H 1s"], [20.1, 39.7, 2, "30% C 2p, 29% C 2s"], [20.6, 41.0, 2, "31% C 2s, 27% C 2p"], [21.8, 41.9, 4, "55% C 2s, 29% C 2p"], [24.3, 41.2, 2, "53% C 2s, 21% H 1s"], [25.2, 41.8, 2, "54% C 2s"], [26.1, 38.9, 2, "63% C 2s, 24% C 2p"], [32.6, 65.8, 2, "57% O 2s"], [54.0, 65.2, 3, "99% Rh 4p", "DFT's"], [55.2, 65.3, 2, "100% Rh 4p", "DFT's"], [56.3, 65.0, 1, "99% Rh 4p", "DFT's"], [88.1, 43.8, 2, "98% Rh 4s", "DFT's"], [279.8, 435.5, 18, "99% C 1s", "DFT's"], [524.2, 793.8, 2, "100% O 1s", "DFT's"]], "BEB_cross_section_Å²": {"8 eV": 0.957, "10 eV": 2.79, "12 eV": 4.72, "15 eV": 8.65, "20 eV": 15.5, "30 eV": 25.4, "50 eV": 33.2, "70 eV": 34.7, "100 eV": 33.6, "200 eV": 26.7, "500 eV": 15.7, "1000 eV": 9.53}, "its_peak": {"eV": 72, "Å²": 34.7}, "BEB_rate_coefficient_for_Maxwellian_electrons_m³_per_s": {"kT = 2 eV": 3.2e-15, "kT = 3 eV": 1.5e-14, "kT = 5 eV": 6.8e-14, "kT = 10 eV": 2.8e-13}, "agreement": "Its first level, at 5.99 eV, is within 1% of ωB97M-V's vertical ionisation energy without its spin–orbit shift. Its peak is 20% above that on Hartree–Fock's levels, and its rate at kT = 3 eV is 50% above theirs."}, "in_ωB97M-V": {"dipole_moment_D": 4.42, "mean_polarisability_Å³": 20.5}, "atoms_in_ωB97X-D3(BJ)_Å": "Rh 0.000 0.000 0.000; C -0.245 -2.019 -0.882; C -1.212 -1.147 -1.477; C -0.508 -0.164 -2.242; C 0.887 -0.429 -2.120; C 1.054 -1.569 -1.280; H -0.462 -2.907 -0.287; H -2.295 -1.249 -1.407; H -0.964 0.623 -2.843; H 1.690 0.133 -2.599; H 2.002 -2.040 -1.019; C -0.514 3.487 -0.234; C 0.898 3.316 -0.846; C 1.679 2.570 0.241; O 0.677 1.877 1.008; C -0.395 2.827 1.144; H -1.264 2.964 -0.844; H -0.817 4.541 -0.148; H 1.374 4.276 -1.094; H 0.850 2.709 -1.761; H 2.384 1.818 -0.135; H 2.206 3.267 0.918; H -0.112 3.556 1.924; H -1.290 2.279 1.470", "run_times": ["ωB97X-D3(BJ) relaxations of a neutral species, with its vibrations, and its single points in four functionals and with spin–orbit coupling, and its ions at that structure, its Hartree–Fock orbitals and its dipole in small fields, in PySCF (24 atoms): 2,926 s on 16 vCPUs (Intel Xeon).", "ωB97X-D3(BJ) single points of a neutral and its cation, with the neutral's Hartree–Fock orbitals and G0W0 levels, in PySCF (24 atoms): 384 s on 16 vCPUs (Intel Xeon)."]}